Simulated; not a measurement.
{"formula": "BaMgSi", "space_group": "P4/nmm", "property": "vacancy", "of": {"defect": "Si vacancy", "charge": 0}, "method": {"name": "r²SCAN supercell, relaxed in a fixed cell", "program": "dft", "known_error": "In 25 pure metals the vacancy's energy was 0.3 eV from the measured one on average and up to 1.1 eV off; no alloy or metallic compound was checked, and of magnetic compounds only two oxides, whose O vacancies were 0.3 and 0.9 eV too high."}, "notes": ["It is in a supercell of 48 atoms that repeats every 12.2 Å.", "Its cell was run without spin, so no moment was looked for. The defect shifts the Fermi level of so small a cell, so the energy can lie 0.5 eV above a lone defect's.", "In the compound the chemical potential of Si is at most its element's, and wherever it is lower, the vacancy costs less by as much."], "caution": "Some of these results are doubtful; see the notes after them.", "structure": {"origin_choice": 2, "cell": {"a": 4.651, "c": 7.87}, "sites": [["Ba", "2c", 0.25, 0.25, 0.3381], ["Mg", "2a", 0.75, 0.25, 0], ["Si", "2c", 0.25, 0.25, 0.7976]], "relaxed_in": "r²SCAN", "starting_structure": "a measured one from the Crystallography Open Database"}, "values": {"formation_energy_with_its_atom_put_in_its_element_eV": 2.13, "the_same_with_no_atom_moved_eV": 2.38, "element_as": "Si (space group Fd-3m)", "change_of_net_moment_muB": null}, "ground_state": {"method": "r²SCAN", "program": "dft", "energy_above_hull_meV_per_atom": 0, "magnetic_order": "none"}, "notes_on_the_results": {"notes": ["The energy with no atom moved is rough, since it adds the gain by relaxing as found on the relaxation's coarser k-points.", "Relaxing moves the nearest atoms: 4 Mg by 0.08 Å outwards.", "The final run's finer k-points raised the vacancy's energy by 0.09 eV, which is included. A learned potential (PET-OMat) gave DFT its first guess, and found no other low minimum by pushing the atoms around this vacancy.", "The remaining notes are on the crystal's structure and ground state.", "Learned potentials relaxed some other structures of this formula and put them higher, and DFT didn't calculate them, so one may still be lower."]}, "run_times": {"this_property": ["The learned potential PET-OMat, relaxations of a supercell with a vacancy (47 atoms, 1 defect position): 17 s on 16 vCPUs (Intel Xeon).", "r²SCAN relaxation in a fixed cell, 2 runs (16 k-points, 4 steps): 13 s (47 atoms) and 17 s (48 atoms) on 16 vCPUs (AMD EPYC).", "r²SCAN single point, 2 runs (6 atoms): 6 s (128 k-points) and 12 s (1,000 k-points) on 4 vCPUs (AMD EPYC).", "r²SCAN single point, 2 runs (47 atoms): 14 s (16 k-points) and 36 s (5×5×5 k-mesh) on 16 vCPUs (AMD EPYC).", "Together these used 27 vCPU-minutes.", "Its runs, timed or not, include those on the perfect crystal, but not any shared ones behind its element's energy."]}}